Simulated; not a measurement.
{"formula": "MnP4O12", "space_group": "P2_1", "property": "spontaneous polarisation and its reversal", "method": {"name": "r²SCAN+U (U = 1.7 eV on Mn), with a search for a non-polar structure from which the Berry phase could be followed, at 0 K", "program": "The DFT code, with our own scripts for that search", "known_error": "The error of these figures isn't known, since our tests against measurement counted no such run."}, "notes": ["The remaining notes are on the crystal's structure and ground state.", "In our tests on oxides, the gap in r²SCAN with a U missed measured ones by 0.5 eV on average, and was about as often too wide as too narrow.", "r²SCAN+U can choose the wrong magnetic order, or give one to a crystal that really has none."], "caution": "Some of these results are doubtful; see the notes after them.", "values": {"spontaneous_polarisation_μC_per_cm2": null, "switching_barrier_upper_bound_meV_per_atom": null, "polar_well_depth_upper_bound_meV_per_atom": null, "ideal_switching_field_upper_bound_MV_per_cm": null}, "structure": {"cell": {"a": 5.016, "b": 13.243, "c": 7.255, "beta": 101.57}, "sites": [["Mn", "2a", 0.0089, -0.002, 0.0137], ["P", "2a", 0.2758, 0.5924, 0.3627], ["P", "2a", 0.3847, 0.943, 0.4102], ["P", "2a", 0.4688, 0.3615, 0.9305], ["P", "2a", 0.4815, 0.1342, 0.9489], ["O", "2a", 0.1228, 0.5067, 0.2434], ["O", "2a", 0.1331, 0.9811, 0.2729], ["O", "2a", 0.1364, 0.686, 0.387], ["O", "2a", 0.1969, 0.3762, 0.9837], ["O", "2a", 0.2136, 0.1194, 0.009], ["O", "2a", 0.2831, 0.5766, 0.9345], ["O", "2a", 0.3521, 0.8927, 0.5813], ["O", "2a", 0.3038, 0.9255, 0.9622], ["O", "2a", 0.4421, 0.7492, 0.021], ["O", "2a", 0.4195, 0.541, 0.5538], ["O", "2a", 0.447, 0.3737, 0.7137], ["O", "2a", 0.4586, 0.1131, 0.7353]], "relaxed_in": "r²SCAN+U (U = 1.7 eV on Mn)", "starting_structure": "a calculated one from the Materials Project"}, "ground_state": {"method": "r²SCAN+U", "program": "dft", "energy_above_hull_meV_per_atom": 41, "magnetic_order": "ferromagnetic", "kind_of_order_is_decided_in_this_method": false}, "notes_on_the_results": {"notes": ["No polarisation or barrier is given. The reference is a non-polar structure halfway to the reversed crystal, but the electrons' state and its Berry phase couldn't be followed smoothly to it. Routes that move the atoms far, as a large turn of a group does, or that shear the cell much, as sliding layers do, aren't tried.", "Relaxed with its symmetry held, the reference has space group P2_1/m, and came out 1.4 meV per atom below the crystal.", "With its own axes and origin, it has a = 5.098 Å, b = 12.963 Å, c = 7.061 Å and beta = 101.36°, with Mn at 2a (0, 0, 0), P at 4f (0.3143, 0.1387, 0.3415), P at 4f (0.4949, 0.6375, 0.0157), O at 2e (0.1766, 0.25, 0.2845), O at 2e (0.4182, 0.25, 0.9109), O at 4f (0.1106, 0.0595, 0.2448), O at 4f (0.2304, 0.6151, 0.0708), O at 4f (0.275, 0.0671, 0.9028), O at 4f (0.4322, 0.1267, 0.5443) and O at 4f (0.454, 0.6412, 0.7896).", "The calculations for this reference didn't settle, so no depth is given for the polar well.", "The reference lies below the crystal, so the crystal is at best metastable.", "The remaining notes are on the crystal's structure and ground state.", "The crystal's relaxation moved far from the starting structure.", "Another structure of this formula, one from the Materials Project in space group Pbcn, lies 9 meV per atom below the crystal.", "The magnetic order is undecided, since the lowest states are too close to rank with confidence."]}, "run_times": {"this_property": ["r²SCAN+U relaxation, with its SCF unconverged (34 atoms, 20 k-points, spin-polarised): 2.3 min on 16 vCPUs (AMD EPYC).", "r²SCAN+U relaxation, 2 runs (34 atoms, spin-polarised): 6.9 min (80 k-points, 7 steps) and 59 min (20 k-points, 23 steps) on 16 vCPUs (AMD EPYC).", "r²SCAN+U single point with band energies, 3 runs (34 atoms, 80 k-points, spin-polarised): from 95 s (bands at 21 k-points) to 2.2 min (bands at 20 k-points) on 16 vCPUs, summing to 5.4 min.", "r²SCAN+U single point with Berry-phase polarisation, 12 runs (34 atoms, 40 k-points, spin-polarised): 2.4 to 4.2 min each on 16 vCPUs, summing to 42 min.", "Together these used 31 vCPU-hours."]}}